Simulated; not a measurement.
{"formula": "YCo9Al2", "space_group": "P4/mbm", "property": "Bader charges", "method": {"name": "r²SCAN, with Bader's analysis of the density", "program": "our DFT code", "known_error": "In our tests on over 100 crystals, our DFT code's and VASP's mean charges of an element differed by 0.01 e in the median, and by about 0.3 e at most, in perchlorates, where our DFT code's match a calculation with all the electrons."}, "notes": ["Sites are numbered by element in the order of the structure's list, and are given only where an element's atoms differ by 0.05 e or more.", "A Bader charge is not an oxidation state: in a salt it's usually smaller, and in an alloy it also counts how the atoms share the space.", "Our own script averages the atoms' charges, and gives any maximum of the density on a bond between two like atoms of a non-metal or metalloid to those atoms.", "Electrons between the atoms, as in an electride, count as an atom's unless the density has a maximum there.", "The remaining notes are on the crystal's structure and ground state.", "r²SCAN puts the magnetic metals Cr, Fe and Co too low in energy beside many of their compounds, so one that has been made can seem unstable, most of all where that element is among its competing phases.", "r²SCAN can give a metal moments that are too large, or that the real one lacks, and can choose the wrong order."], "structure": {"cell": {"a": 7.95, "c": 4.811}, "sites": [["Y", "2a", 0, 0, 0], ["Co", "2c", 0, 0.5, 0.5], ["Co", "8j", 0.0698, 0.2093, 0.5], ["Co", "8k", 0.1759, 0.6759, 0.2337], ["Al", "4g", 0.3798, 0.8798, 0]], "relaxed_in": "r²SCAN", "starting_structure": "a calculated one from the Alexandria database"}, "values": {"mean_charges_e": {"Y": 1.68, "Co": -0.54, "Al": 1.59}, "charges_of_unlike_sites_e": {"Co1": -0.34, "Co2": -0.3, "Co3": -0.83}, "mean_basin_volumes_Å3": {"Y": 13.9, "Co": 13.6, "Al": 7.7}}, "ground_state": {"method": "r²SCAN", "program": "our DFT code", "energy_above_hull_meV_per_atom": 49, "magnetic_order": "ferromagnetic"}, "run_times": {"this_property": ["Our DFT code, r²SCAN single point with Bader charges (24 atoms, 300 k-points, spin-polarised): 2.5 min on 16 vCPUs (Intel Xeon)."]}}